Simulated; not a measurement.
{"formula": "RaSrMnAmO6", "space_group": "F-43m", "property": "refractive index and optical absorption", "method": {"name": "r²SCAN+U by independent particles, moved to HSE06's gap, without excitons, local fields, phonons or spin–orbit coupling", "program": "dft", "known_error": "We have no test on magnets, and in our tests on 54 other crystals with direct gaps over 1.2 eV, it missed the refractive index measured below the gap by 3% on average."}, "notes": ["Spin–orbit coupling, which is left out, splits a partly filled f shell, and may change the gap and this spectrum markedly.", "HSE06 can hold up moments and open a false gap in a compound that is really a metal, as many with one d electron or a mixed valence are.", "The onsets share the error of HSE06's gap. We have no test on such magnets, and in our tests on four magnetic dioxides of actinides HSE06 missed the measured gap by 0.3 eV on average.", "The remaining notes are on the crystal's structure and ground state.", "Nearly all the compounds of Am and Ra from which the hull is built are copies of like elements' compounds, so a missing competing phase is likelier than usual.", "A partly filled 5f shell has several states in r²SCAN, and a calculation can end in one that is up to 0.1 eV per atom above the lowest, with another gap and another ranking of the magnetic orders. In our tests against measurement, r²SCAN bound trivalent americium too weakly, by about 0.8 eV for each Am atom, and tetravalent by 0.4. So it can make americium divalent where it really isn't.", "The ground state's moments on americium are the spins alone, without the orbital moments that spin–orbit coupling brings. In trivalent americium, the usual kind, the orbital moment cancels the spin, so americium may really have no moment.", "r²SCAN puts the filled 5f levels of americium too high and the empty ones too low, so the real gap may be much wider than r²SCAN's, as it was by 1.5 to 2 eV in our tests of three dioxides.", "r²SCAN+U can choose the wrong magnetic order, or give one to a crystal that really has none."], "caution": "Some of these results are doubtful; see the notes after them.", "structure": {"cell": {"a": 8.242}, "sites": [["Ra", "4a", 0, 0, 0], ["Sr", "4b", 0.5, 0.5, 0.5], ["Mn", "4c", 0.25, 0.25, 0.25], ["Am", "4d", 0.75, 0.75, 0.75], ["O", "24g", 0.0157, 0.25, 0.25]], "relaxed_in": "r²SCAN+U (U = 1.7 eV on Mn)", "starting_structure": "a guess, made by putting other elements into another crystal's structure, with its cell estimated from like compounds, by learned potentials and a fit to DFT's volumes"}, "values": {"refractive_index_at_long_wavelengths": 2.41, "electronic_permittivity": 5.79, "refractive_index_at_589_nm": 2.67, "abbe_number": null, "onset_of_direct_absorption_at_1_per_μm_eV": 2.7, "onset_above_band_gap_eV": 0.59, "onset_of_direct_absorption_at_10_per_μm_eV": 2.79, "direct_absorption_at_589_nm_per_μm": 0, "efficiency_of_an_ideal_solar_cell_0.5_μm_thick_by_direct_absorption_percent": 7.3}, "ground_state": {"method": "r²SCAN+U", "program": "dft", "energy_above_hull_meV_per_atom": 75, "magnetic_order": "antiferromagnetic"}, "notes_on_the_results": {"notes": ["Every transition is moved up by 1.60 eV, which makes the least direct gap 2.22 eV, as in HSE06. The band gap in HSE06 is 2.11 eV, and without phonons nothing is absorbed between the two.", "The transition across r²SCAN+U's least direct gap is forbidden or nearly so: its Kane energy 2|p|²/m is under 0.01 eV. The first transition at that point whose mean Kane energy is 1 eV or more lies 0.64 eV higher.", "Direct absorption that is under 1 per μm, but can still matter in a thick piece, begins at the least direct gap of 2.22 eV.", "The polarisations' onsets lie close together: their spread, from where one reaches 1 per μm to where all do, is 0.03 eV.", "Up to 9 eV, the mean ε₂, smoothed by 0.1 eV, has peaks of 10 at 2.9 eV, 4.0 at 4.6 eV, 4.3 at 5.1 eV and 4.7 at 6.6 eV.", "The mean index rises by 0.4325 from 656 to 486 nm, for an Abbe number of 3.9, which doesn't count, since the crystal absorbs at or near those wavelengths.", "Sunlight (AM1.5G) offers 12.2 mA/cm² above the band gap of 2.11 eV, of which a film 500 nm thick on a mirror, with no reflection at its front, absorbs 4.4 by direct transitions. With only the radiative loss of a perfect absorber with that gap, a film's efficiency would be 7.3%. That is as uncertain as the absorption near the edge.", "The shift exceeds the gap that it corrects, so the strength of the absorption near the edge is uncertain. Where that absorption is strong, the index is uncertain too, even at long wavelengths. In a magnet one shift for all transitions is crude, and those within an ion's own shell, which colour many such crystals, are missing. Its magnetic order, with its orbitals, has less symmetry than the given structure, and so adds to any difference between polarisations. Domains, or warmth, would average that part out. With Am, spin–orbit coupling could lower the edge by anything from almost nothing to about 1.2 eV, and no value from this spectrum is corrected for that. If p, d or f levels of Am form a band edge, spin–orbit coupling mixes them, which can brighten a weak or forbidden transition, though not one that parity forbids. r²SCAN+U misplaces the f levels of Am, so the transitions from or to them are unreliable.", "The order of its spins splits polarisations that the given structure makes alike, so the spread of the onsets is unsure, and the birefringence may owe something to that order.", "The remaining notes are on the crystal's structure and ground state.", "Another structure of this formula, one built by analogy with a form of BaSrNdMnO₆, in space group C2/c, lies 6 meV per atom below the crystal.", "In its magnetic order, a distortion strains the crystal by up to 1.0% and shifts atoms by up to 0.01 Å, which is averaged out in the structure that is given."]}, "run_times": {"this_property": ["HSE06 single point with band energies, 2 runs (20 atoms, 32 k-points, bands at 2 k-points, spin-polarised): 3.4 min each on 32 vCPUs (Intel Xeon).", "PBEsol+U single point, 3 runs (20 atoms, 8 k-points, spin-polarised): 17 to 78 s each on 4 vCPUs, summing to 1.9 min.", "PBEsol+U search for the lowest filling of the orbitals (20 atoms, 8 k-points, spin-polarised, light settings): 2.3 min on 4 vCPUs (Intel Xeon).", "r²SCAN+U single point with independent-particle optics, 2 runs (20 atoms, 150 k-points, spin-polarised): 31 s (1 k-point for the optics, 80 empty bands) and 14 min (115 empty bands, k·p interpolation between the k-points) on 16 vCPUs (Intel Xeon).", "Together these used 7.7 vCPU-hours."]}}